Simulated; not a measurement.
{"formula": "InGeIrO6", "space_group": "P-31c", "property": "band gap", "method": {"name": "HSE06, without phonons or spin–orbit coupling", "program": "The DFT code for HSE06 without symmetry, with its own PAW data, and the DFT code for the rest", "known_error": "In our one test on a magnet of a 4d or 5d metal HSE06's gap was about 2 eV wider than the measured one, and in 44 magnetic insulators of 3d metals it missed by 0.7 eV on average."}, "notes": ["HSE06's band edges were sought on its k-mesh, at points where the ground state's bands lie at or near their edges, and where its own levels pointed to a narrower gap. So a place that symmetry doesn't fix is usually taken from those bands, and is only rough.", "HSE06 with spin–orbit coupling isn't set up here for magnets.", "Spin–orbit coupling, which is left out, may change this gap.", "An atomic sphere holds only a third to three quarters of a 4d or 5d ion's spin.", "Coordinates of k are in the reciprocal axes of the conventional cell.", "The remaining notes are on the crystal's structure and ground state.", "The magnetic orders were compared without spin–orbit coupling, which is strong on Ir, and can change which is lowest.", "r²SCAN can choose the wrong magnetic order, or give one to a crystal that really has none."], "caution": "Some of these results are doubtful; see the notes after them.", "structure": {"cell": {"a": 5.054, "c": 9.058}, "sites": [["In", "2b", 0, 0, 0], ["Ge", "2c", "1/3", "2/3", 0.25], ["Ir", "2d", "2/3", "1/3", 0.25], ["O", "12i", 0.0095, 0.3615, 0.1367]], "relaxed_in": "r²SCAN", "starting_structure": "a calculated one from the Alexandria database"}, "values": {"band_gap_eV": 0.95, "gap_type": "indirect", "valence_top_at": "near k = (0.25, 0.25, 0.33)", "conduction_bottom_at": "Γ", "least_direct_gap_eV": 1.08, "least_direct_gap_at": "near k = (0.14, −0.02, 0.31)", "band_gap_with_spin_orbit_eV": null, "sizes_of_the_largest_moments_within_atomic_spheres_μB": {"Ir": 0.88, "O": 0.15}}, "ground_state": {"method": "r²SCAN", "program": "The DFT code, and the DFT code for spin–orbit coupling, in r²SCAN's locally collinear form", "energy_above_hull_meV_per_atom": 37, "band_gap_eV": 0.15, "band_gap_with_spin_orbit_eV": 0.0, "magnetic_order": "antiferromagnetic"}, "notes_on_the_results": {"notes": ["HSE06 was run without symmetry, from five starts, in each of which it was first converged with the atoms moved at random by about 0.03 Å in each coordinate.", "Three of them reached the state that is given.", "That state lies 13 meV per atom below the one that HSE06 reaches from the usual start, with symmetry, on the same structure.", "Further starts, or a larger cell, might reach a lower state.", "The structure wasn't relaxed in HSE06's state, and any distortion would change the gap.", "If that state has less symmetry than the structure, an edge may lie at only some of the k-points that the structure makes equivalent.", "HSE06 can hold up moments and open a false gap in a compound of a 4d or 5d metal that is really a metal, as many ruthenates and molybdates are.", "The remaining notes are on the crystal's structure and ground state.", "By the formula's charges, its Ir has four 5d electrons, and in an octahedron spin–orbit coupling usually leaves such an ion with no moment (J = 0). So the real crystal may well have no moments on Ir, and no order of them. In our tests K₂OsBr₆ and Ba₂YIrO₆ kept their moments even with the coupling, though both are really non-magnetic (Warzanowski et al., doi:10.1103/PhysRevB.108.125120, 2023; and Hammerath et al., arXiv:1707.06027, 2017).", "The two runs' gaps are none with it and 0.16 eV without it, where one under 0.05 eV counts as none.", "With spin–orbit coupling, Ir's spin density can point many ways within each atom, and r²SCAN has no unique form for that. The run with it takes the locally collinear form, which follows the spin's direction at each point. The gap and Ir's spin can depend strongly on that choice, and on the code. The projected form, which is the DFT code's default and takes only the spin along one axis, tends to give narrower gaps, and the multicollinear form wider ones. None is known to be the most accurate."]}, "run_times": {"this_property": ["HSE06 single point with band energies, 4 runs (18 atoms, 48 k-points, spin-polarised): from 83 s (bands at 10 k-points) to 1.9 min (bands at 12 k-points) on 16 vCPUs (AMD EPYC), summing to 6.4 min.", "PBEsol+U single point, 6 runs (18 atoms, 18 k-points, spin-polarised): 11 to 27 s each on 4 vCPUs (AMD EPYC), summing to 2.0 min.", "PBEsol+U search for the lowest filling of the orbitals (18 atoms, 18 k-points, spin-polarised, light settings): 45 s on 4 vCPUs (AMD EPYC).", "HSE06 single point with band energies (18 atoms, 48 k-points, bands at 10 k-points, spin-polarised): 4.4 min on 16 vCPUs (AMD EPYC).", "HSE06 single point with band energies (18 atoms, 48 k-points, spin-polarised, from the usual start, bands at 45 k-points): 3.0 min on 16 vCPUs (Intel Xeon).", "HSE06 search for a lower state (18 atoms, 48 k-points, spin-polarised, without symmetry, with all 5 starts and their SCFs on moved atoms, bands at 201 k-points): 24 min on 16 vCPUs (Intel Xeon).", "Together these used 10 vCPU-hours."]}}